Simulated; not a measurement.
{"formula": "Tl2PdICl3", "space_group": "Amm2", "property": "spin–orbit splittings at the band edges", "method": {"name": "r²SCAN with spin–orbit coupling", "program": "dft", "known_error": "In our tests on 11 semiconductors with no atom heavier than tellurium, r²SCAN's split-off energies were typically 5% under the measured ones (in Carrier and Wei, arXiv:cond-mat/0403409), while its gaps are usually too narrow, and its spin splittings have had only one test against measurement (Sakano et al., arXiv:1205.3005)."}, "notes": ["The bands, and so the gap, were made self-consistent with spin–orbit coupling, with no atom moved.", "Coordinates of k are in the reciprocal axes of the conventional cell.", "The remaining notes are on the crystal's structure and ground state.", "With spin–orbit coupling a gap in r²SCAN+rVV10 is usually too narrow, so it needn't be nearer the real one than the gap without."], "caution": "Some of these results are doubtful; see the notes after them.", "structure": {"cell": {"a": 4.234, "b": 10.806, "c": 9.629}, "sites": [["Tl", "4d", 0, 0.2302, 0], ["Pd", "2b", 0.5, 0, 0.2542], ["I", "2b", 0.5, 0, 0.5237], ["Cl", "2b", 0.5, 0, 0.0085], ["Cl", "4e", 0.5, 0.2139, 0.2528]], "relaxed_in": "r²SCAN+rVV10", "starting_structure": "a calculated one, made by putting other elements into a structure from the Materials Project or the Crystallography Open Database and relaxing it with the learned potential PET-OMat"}, "values": {"r²SCAN_gap_without_the_coupling_eV": 0.85, "r²SCAN_gap_with_the_coupling_eV": 0.74, "valence_top_at": "Γ", "conduction_bottom_at": "near k = (0.04, 1, 0)", "valence_spin_splitting_meV": 0, "valence_spin_splitting_coefficient_α_eV_Å": "under 0.05", "conduction_spin_splitting_meV": 12, "conduction_spin_splitting_coefficient_α_eV_Å": 0.1}, "ground_state": {"method": "r²SCAN+rVV10", "program": "dft", "energy_above_hull_meV_per_atom": 37, "magnetic_order": "none"}, "notes_on_the_results": {"notes": ["r²SCAN's gap with the coupling, 0.74 eV, is well under HSE06's with spin–orbit coupling, 1.52, which can make the spin splittings many times too large.", "Without the coupling, neither edge is a threefold level that lies clear of the other bands, so no split-off energy is given.", "Spins at the valence edge: the band's two branches lie within 1 meV of each other. Near Γ they have no splitting that is linear in k, or one with a coefficient under 0.05 eV Å. The fit gives about 0.042, which is too small to be resolved here.", "Spins at the conduction edge: the band's two branches lie 12 meV apart. The edge lies 0.062 Å⁻¹ from the zone-boundary point k = (0, 1, 0), where time reversal makes them meet, and under 1 meV lower than the band there. Near that point they part by 2αk, with a linear coefficient α of 0.10 eV Å along [1 0 0], 0.06 along [0 1 0], and next to nothing at right angles to both. The spins circle round the point at right angles to k, in Rashba's pattern. Their component along any one axis makes up at most 71% of their squared length, with each direction of k weighted by its splitting squared. Rashba's pattern makes up 95% of the spins' squared length, with the same weights.", "The remaining notes are on the crystal's structure and ground state.", "In our tests on compounds of Rh, Ir, Pd, Pt or Au with oxygen or a halogen, so narrow a gap in r²SCAN+rVV10 was typically 45 to 65% narrower than HSE06's, which may itself be too wide."]}, "run_times": {"this_property": ["r²SCAN single point, 2 runs (7 atoms): 10 s (48 k-points) and 19 s (168 k-points) on 4 vCPUs (Intel Xeon).", "r²SCAN single point with band energies, 2 runs (7 atoms, 120 k-points): 18 s (bands at 22 k-points) and 37 s (bands at 116 k-points) on 4 vCPUs (Intel Xeon).", "r²SCAN+SOC single point with band energies (7 atoms, 72 k-points, with a search for the band edges over many further k-points): 19 s on 16 vCPUs (AMD EPYC).", "Together these used 11 vCPU-minutes."]}}